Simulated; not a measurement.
{"formula": "SnSO4", "space_group": "Pnma", "property": "vacancy", "of": {"defect": "S vacancy", "charge": 0}, "method": {"name": "r²SCAN+rVV10 supercell, relaxed in a fixed cell", "program": "dft", "known_error": "In 25 pure metals the vacancy's energy was 0.3 eV from the measured one on average and up to 1.1 eV off, and five vacancies other than O's in compounds with a gap were 0.2 to 1.1 eV too low; no alloy or metallic compound was checked, and of magnetic compounds only two oxides, whose O vacancies were 0.3 and 0.9 eV too high."}, "notes": ["Only the neutral defect was calculated, though in a crystal with a gap a charged one may cost less.", "The values leave out spin–orbit coupling.", "The remaining notes are on the crystal's structure and ground state.", "The gap in r²SCAN+rVV10 is typically 20 to 30% too narrow, by our tests."], "values": {"formation_energy_with_its_atom_put_in_its_element_eV": null, "element_as": null, "change_of_net_moment_muB": null}, "structure": {"cell": {"a": 8.75, "b": 5.339, "c": 7.093}, "sites": [["Sn", "4c", 0.2153, 0.25, 0.2167], ["S", "4c", 0.0775, 0.25, 0.6767], ["O", "4c", 0.2014, 0.25, 0.5317], ["O", "4c", 0.4244, 0.25, 0.9036], ["O", "8d", 0.1002, 0.0229, 0.7963]], "relaxed_in": "r²SCAN+rVV10", "starting_structure": "a calculated one from the Materials Project"}, "ground_state": {"method": "r²SCAN+rVV10", "program": "dft", "energy_above_hull_meV_per_atom": 54, "magnetic_order": "none"}, "notes_on_the_results": {"notes": ["Its energy isn't settled. Of the 60 atoms over 5.3 Å away, it moves 5 by more than the 0.5 Å that is allowed. The largest such move is O's 1.14 Å, so the supercell may be too small for it, or the crystal unstable. In a supercell of 96 atoms that repeats every 11.3 Å, the calculation gave 7.17 eV for the vacancy, against orthorhombic S₈ (space group Fddd). The cell's net moment changed by 2.00 μB. A lone vacancy's energy in this crystal may be very different, so nothing here counts as a value. A learned potential (PET-OMat) gave DFT its first guess. Ten further starting structures for DFT had a new bond or two between the vacancy's anions, or one anion moved into the empty site. Those gave no clearly lower form.", "The remaining notes are on the crystal's structure and ground state.", "The crystal's relaxation began in space group P2_1/c with 24 atoms in the primitive cell, and ended within 0.03 Å of the higher symmetry of space group Pnma."]}, "run_times": {"this_property": ["The learned potential PET-OMat, relaxations of a supercell with a vacancy (95 atoms, 1 defect position): 3.1 min on 16 vCPUs (AMD EPYC).", "r²SCAN+rVV10 relaxation in a fixed cell, 17 runs (9 k-points): from 81 s (95 atoms, 9 steps) to 6.5 min (95 atoms, 31 steps) on 16 vCPUs (Intel Xeon), summing to 55 min.", "r²SCAN+rVV10 single point, 35 runs: from 14 s (24 atoms, 64 k-points) to 3.5 min (95 atoms, 9 k-points, spin-polarised) on 16 vCPUs (Intel Xeon), summing to 51 min.", "r²SCAN+rVV10 single point (24 atoms, 36 k-points): 14 s on 4 vCPUs (Intel Xeon).", "Together these used 29 vCPU-hours.", "Its runs, timed or not, include those on the perfect crystal, but not any shared ones behind its element's energy."]}}